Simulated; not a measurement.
{"formula": "C16H6CuN8", "space_group": "P-1", "property": "band gap", "method": {"name": "HSE06, without phonons or spin–orbit coupling, but for the values that name the coupling", "program": "dft", "known_error": "In our tests on 80 compounds of Cu or Ag, HSE06 missed the measured gap by 0.35 eV on average, and was usually too narrow."}, "notes": ["HSE06's band edges were sought on its k-mesh, at points where the ground state's bands lie at or near their edges, and where its own levels pointed to a narrower gap. So a place that symmetry doesn't fix is usually taken from those bands, and is only rough.", "The change that spin–orbit coupling makes to the gap is from HSE06 made self-consistent with it.", "Coordinates of k are in the reciprocal axes of the conventional cell."], "caution": "Some of these results are doubtful; see the notes after them.", "values": {"band_gap_eV": 0.16, "gap_type": "indirect, but nearly direct", "valence_top_at": "zone-boundary point k = (0, 0, 0.5)", "conduction_bottom_at": "near k = (0.25, −0.14, 0.25)", "least_direct_gap_eV": 0.18, "least_direct_gap_at": "zone-boundary point k = (0, 0, 0.5)", "band_gap_with_spin_orbit_eV": 0.16, "least_direct_gap_with_spin_orbit_eV": 0.18}, "structure": {"cell": {"a": 8.683, "b": 9.737, "c": 10.442, "alpha": 72.9, "beta": 89.74, "gamma": 64}, "sites": [["Cu", "2i", 0.2378, 0.393, 0.2396], ["C", "2i", 0.0155, 0.1968, 0.4387], ["C", "2i", 0.0595, 0.3535, 0.6716], ["C", "2i", 0.099, 0.1321, 0.0015], ["C", "2i", 0.1346, 0.1703, 0.5431], ["C", "2i", 0.1301, 0.2263, 0.0719], ["C", "2i", 0.1465, 0.7132, 0.6384], ["C", "2i", 0.1768, 0.0618, 0.4715], ["C", "2i", 0.1794, 0.2165, 0.6442], ["C", "2i", 0.1884, 0.7682, 0.7373], ["C", "2i", 0.2489, 0.8638, 0.3561], ["C", "2i", 0.268, 0.569, 0.6193], ["C", "2i", 0.2947, 0.9189, 0.4535], ["C", "2i", 0.3411, 0.12, 0.7275], ["C", "2i", 0.4176, 0.5977, 0.1058], ["C", "2i", 0.4548, 0.8296, 0.5374], ["C", "2i", 0.4899, 0.3085, 0.9333], ["N", "2i", 0.0417, 0.5343, 0.3042], ["N", "2i", 0.1583, 0.2984, 0.1303], ["N", "2i", 0.199, 0.8233, 0.2784], ["N", "2i", 0.2172, 0.8217, 0.8145], ["N", "2i", 0.3434, 0.5227, 0.1384], ["N", "2i", 0.3666, 0.4499, 0.6035], ["N", "2i", 0.4173, 0.2377, 0.3875], ["N", "2i", 0.4724, 0.0389, 0.7984], ["H", "2i", -0.0139, 0.2084, 0.9233], ["H", "2i", 0.0764, 0.039, 0.0747], ["H", "2i", 0.2134, 0.0731, 0.9564], ["H", "2i", 0.3509, 0.3888, 0.9161], ["H", "2i", 0.4703, 0.7627, 0.9595], ["H", "2i", 0.482, 0.7715, 0.1274]], "relaxed_in": "r²SCAN+rVV10", "starting_structure": "a measured one from the Crystallography Open Database"}, "ground_state": {"method": "r²SCAN+rVV10", "program": "dft", "energy_above_hull_meV_per_atom": 455, "band_gap_eV": 0.0, "magnetic_order": "none"}, "notes_on_the_results": {"notes": ["At their nearest, the two edges' k-points lie 0.28 Å⁻¹ apart.", "In so narrow a gap the coupling may have inverted the bands, which this calculation doesn't check.", "The remaining notes are on the crystal's structure and ground state.", "Its volume ends 6% smaller than in the measured structure from which it began. The calculation leaves out thermal and zero-point expansion.", "The ground state's bands, in r²SCAN+rVV10, touch or overlap only slightly, and that functional can close a real gap."]}, "run_times": {"this_property": ["HSE06 single point with band energies, 4 runs (62 atoms): from 42 s (8 k-points, bands at 7 k-points) to 80 s (8 k-points, bands at 6 k-points) on 32 vCPUs, summing to 3.6 min.", "HSE06 single point, 2 runs (62 atoms): 21 s (12 k-points) and 27 s (8 k-points) on 32 vCPUs (AMD EPYC).", "r²SCAN+SOC single point with band energies (62 atoms, 48 k-points, with a search for the band edges over many further k-points): 1.8 min on 16 vCPUs (AMD EPYC).", "HSE06+SOC single point with band energies, 2 runs (62 atoms, 12 k-points): 5.5 min (bands at 7 k-points) and 8.2 min (bands at 3 k-points) on 32 vCPUs (Intel Xeon).", "r²SCAN single point, 2 runs (62 atoms): 12 s (18 k-points) and 38 s (120 k-points) on 16 vCPUs (AMD EPYC).", "r²SCAN single point with band energies, 2 runs (62 atoms, 64 k-points): 31 s (bands at 36 k-points) and 79 s (bands at 202 k-points) on 16 vCPUs (AMD EPYC).", "Together these used 11 vCPU-hours."]}}